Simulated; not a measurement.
{"material": "P4/mmm MnIr(110) on I4₁md TaP(001)", "family": "joints between two conductors", "design": {"substrate": "TaP", "film": "MnIr", "fit": 1}, "method": "One abrupt interface between two stoichiometric slabs in vacuum, at 0 K, with the film strained to the substrate. Indices are on the axes of each space group's standard setting. Each crystal was relaxed beforehand in r²SCAN+rVV10 in VASP. The learned potential PET-MAD ranked its faces and endings, and with D3 chose the arrangement, and but for magnetic metals and some other magnets set the film's thinning and inner displacements and each slab's far face, which DFT holds as they are. On earlier builds of our DFT code (PAW, 480 eV, dipole correction), r²SCAN+rVV10 first relaxed up to 6 Å on each side of the interface, and the same atoms of each slab alone, for up to three pairs of endings. The reported pair is the one that then had the highest work of separation less the cost of its two cuts, which is the potential's less what the bare slabs gain in DFT. The (001) of TaP is cut with its metal outermost. Wherever its bare slab's outer plane isn't yet wholly of P, the method starts that slab again with its outer bilayer slid and turned over, so that each Ta lies over an atom of P in the next bilayer, and each P over one of Ta. The film is then joined to the substrate again. PET-MAD, with D3, tries 48 placings of the two relaxed slabs as rigid bodies, and r²SCAN+rVV10 relaxes the best. That cell ends 0.26 J/m² below the first, so it's reported, and its positions from the learned potential are that placing's. In the reported joined cell, TaP's outer plane is wholly of P. The other bare slab is the search's own, and may not be its lowest.", "check_against_measurements": {"summary": "The works were compared with published values for 30 pairs. The 6 pairs of solid elements, whose values rest on estimated surface energies, were 0.27 J/m² off (root mean square), but the 24 of a metal on a carbide, nitride or boride, mostly measured as liquid drops and then raised by 28% (the median by which the solid metals' calculated surface energies exceed their liquids' measured surface tensions), were 1.3 J/m² too high on average, and their differences hardly beat predicting none (1.15 against 1.26 J/m²). The work functions of 41 faces, nearly all of elements, were 0.31 eV off, and 0.11 eV too low on average. Works between other compounds, and the distance, are unchecked. About a fifth of the library was added after this comparison: most of its magnets, ordered alloys and semimetals, every crystal of over 24 atoms, and those with Pr, Nd or a noble gas.", "properties": {"work of separation": {"bar": "missed, with an error in a change of 1.18 J/m², against a bar of 0.45 and 1.44 for predicting no change", "least_change_taken_as_resolved": "1.45 J/m²"}, "contact potential": {"bar": "missed, with an error in a change of 0.41 eV, against a bar of 0.30 and 0.82 for predicting no change", "least_change_taken_as_resolved": "0.45 eV"}}}, "warnings": ["r²SCAN often makes a magnetic metal's moments too large, as it may MnIr's.", "Nothing tests how far the two crystals would react in time, or whether this interface could be grown. Other faces, endings or oxygen contents can give very different values."], "caution": "Some of these results are doubtful; see the notes after them.", "substrate": {"formula": "TaP", "space_group": "I4_1md", "lattice_lengths_A": [3.318, 3.318, 11.35], "face": "(001)", "cells_in_the_ending": 1, "outer_planes_before_relaxing": "Ta, P at 0.9 Å, Ta at 2.8 Å", "on_the_relaxed_bare_face": "each element's outermost atom lies at a depth of 0.0 Å for P and 0.9 Å for Ta", "bare_work_function_eV": 4.43}, "film": {"formula": "MnIr", "space_group": "P4/mmm", "lattice_lengths_A": [2.728, 2.728, 3.598], "face": "(110)", "cells_in_the_ending": 1, "outer_planes_before_relaxing": "MnIr, MnIr at 1.9 Å", "on_the_relaxed_bare_face": "each element's outermost atom lies at a depth of 0.0 Å for Mn and 0.1 Å for Ir", "note": "The lattice lengths are the unstrained crystal's, and the bare levels the strained film's.", "bare_work_function_eV": 4.86}, "fit": "4 cells of MnIr(110) on 5 of TaP(001), with [001] along [2-10], in 55.0 Å² and 98 atoms; the film is strained by +3.1% and −3.9% in the plane and +0.4% along its normal", "values": {"work_of_separation_J_per_m2": 3.62, "shortest_distance_across_A": 2.24, "contact_potential_eV": 0.42}, "standard_errors": {}, "definitions": {"work_of_separation_J_per_m2": "The energy to part the interface into two relaxed slabs, with the film still strained.", "shortest_distance_across_A": "The shortest distance between an atom of the substrate and one of the film.", "contact_potential_eV": "The film's work function less the substrate's, on the bare faces that join."}, "search": ["the learned potential PET-MAD, with D3's dispersion, relaxed 32 placings, and has a work of separation of 5.34 J/m² for the first joined cell, against its own bare slabs", "TaP ends, before relaxing and in one cell of its face, in Ta, P at 0.9 Å, Ta at 2.8 Å", "MnIr ends, before relaxing and in one cell of its face, in MnIr, MnIr at 1.9 Å", "MnIr's (110) is (100) on the fcc-like axes that are often used for it", "the potential has no spin, and was given V in place of Mn", "in the search, magnetic MnIr kept its bulk's structure throughout"], "other_endings": [], "bonding": "shortest distance across 2.24 Å (Ir–P, the film's atom first); contacts within 1.17 times their covalent radii and 0.7 Å of both atoms' shortest: Ir–P 10.9 per nm² at 2.24–2.40 Å, Mn–P 10.9 per nm² at 2.33–2.63 Å, Ir–Ta 3.6 per nm² at 2.91–2.92 Å, Mn–Ta 3.6 per nm² at 3.02 Å", "magnetism": ["bulk MnIr is antiferromagnetic, with 3.4 µB on Mn, which came lowest from 6 collinear starts in VASP's r²SCAN before it was relaxed, by 252 meV for each magnetic atom; longer and non-collinear orders weren't tried, and the real crystal's may differ", "in our DFT code, by Hirshfeld's partition and not in VASP's spheres, its magnetic atoms nearest the interface have 3.5 to 3.6 µB on Mn, against 3.8 µB on Mn at the bare face; inside the slab they have 3.2 µB on Mn", "MnIr's cells are counted as magnetic ones, and its slab's moments needn't cancel", "with spins started as in the bulk, the joined cell has 0.8 µB, and its parts 0.3"], "moments_of_the_structures_atoms_bohr_magnetons": [-0.0, -0.0, -0.0, -0.0, 0.0, -0.0, -0.0, 0.01, 0.03, -0.02, -0.0, -0.0, -0.0, -0.0, 0.0, -0.01, 0.0, 0.01, 0.02, -0.0, -0.0, -0.0, -0.0, -0.0, -0.0, -0.0, 0.0, -0.0, 0.02, -0.05, -0.0, -0.0, -0.0, -0.0, -0.0, -0.01, 0.0, -0.0, 0.02, -0.0, -0.0, -0.0, -0.0, -0.0, -0.0, -0.01, -0.0, 0.01, 0.02, -0.02, 0.08, -3.79, 3.39, 0.16, -0.03, -3.24, 3.29, 0.03, -0.11, -3.33, 3.47, 0.14, 0.09, -3.79, 3.39, 0.16, -0.03, -3.24, 3.29, 0.02, -0.05, -3.31, 3.6, 0.14, 0.07, -3.79, 3.39, 0.16, -0.02, -3.24, 3.29, 0.04, -0.02, -3.31, 3.46, 0.18, 0.07, -3.79, 3.39, 0.16, -0.04, -3.24, 3.29, 0.04, -0.05, -3.33, 3.59, 0.19], "structure": {"cell_A": [[3.318, 6.635, 0.0], [-6.635, 3.318, 0.0], [0.0, 0.0, 38.4]], "symbols": "P Ta P Ta P Ta P Ta P Ta P Ta P Ta P Ta P Ta P Ta P Ta P Ta P Ta P Ta P Ta P Ta P Ta P Ta P Ta P Ta P Ta P Ta P Ta P Ta P Ta Ir Mn Mn Ir Ir Mn Mn Ir Ir Mn Mn Ir Ir Mn Mn Ir Ir Mn Mn Ir Ir Mn Mn Ir Ir Mn Mn Ir Ir Mn Mn Ir Ir Mn Mn Ir Ir Mn Mn Ir Ir Mn Mn Ir Ir Mn Mn Ir", "substrate_atoms": 50, "positions_from_the_learned_potential_A": [[-1.66, 4.96, 7.28], [-3.31, 3.3, 8.2], [-3.32, 4.97, 10.14], [-1.66, 3.31, 11.11], [-3.32, 3.32, 12.98], [-1.66, 4.98, 13.92], [-1.66, 3.32, 15.79], [-3.32, 4.98, 16.67], [-3.32, 4.98, 19.4], [1.66, 3.32, 18.51], [-1.66, 8.28, 7.28], [-3.31, 6.62, 8.2], [-3.32, 8.28, 10.14], [-1.66, 6.63, 11.11], [-3.32, 6.64, 12.98], [-1.66, 8.29, 13.92], [-1.66, 6.64, 15.79], [-3.32, 8.29, 16.67], [-3.32, 8.29, 19.4], [-1.66, 6.64, 18.51], [-4.97, 4.96, 7.28], [-3.31, 9.94, 8.2], [0.0, 1.65, 10.14], [-4.98, 3.31, 11.11], [0.0, 0.0, 12.98], [-4.98, 4.98, 13.92], [-4.98, 3.32, 15.79], [0.0, 1.66, 16.67], [-0.0, 1.66, 19.4], [1.66, 6.64, 18.51], [1.66, 4.96, 7.28], [0.01, 3.3, 8.2], [0.0, 4.97, 10.14], [-4.98, 6.63, 11.11], [0.0, 3.32, 12.98], [1.66, 4.98, 13.92], [-4.98, 6.64, 15.79], [0.0, 4.98, 16.67], [-0.0, 4.98, 19.4], [-4.98, 3.32, 18.51], [-1.66, 1.65, 7.28], [0.01, 6.62, 8.2], [0.0, 8.28, 10.14], [1.66, 6.63, 11.11], [0.0, 6.64, 12.98], [-1.66, 1.66, 13.92], [1.66, 6.64, 15.79], [0.0, 8.29, 16.67], [-0.0, 8.29, 19.4], [-1.66, 3.32, 18.51], [0.91, 6.63, 31.12], [1.74, 4.14, 31.12], [0.09, 4.97, 29.18], [2.57, 5.8, 29.18], [0.91, 6.63, 27.24], [1.74, 4.14, 27.24], [0.09, 4.97, 25.31], [2.57, 5.8, 25.32], [0.91, 6.63, 23.37], [1.74, 4.14, 23.39], [0.09, 4.97, 21.39], [2.57, 5.8, 21.49], [-2.4, 8.29, 31.12], [-1.57, 5.8, 31.12], [-3.23, 6.63, 29.18], [-0.74, 7.46, 29.18], [-2.4, 8.29, 27.24], [-1.57, 5.8, 27.24], [-3.23, 6.63, 25.31], [-0.74, 7.46, 25.32], [-2.4, 8.29, 23.37], [-1.57, 5.8, 23.39], [-3.23, 6.63, 21.39], [-0.74, 7.46, 21.49], [-0.74, 3.31, 31.12], [0.09, 0.82, 31.12], [-1.57, 1.65, 29.18], [0.91, 2.48, 29.18], [-0.74, 3.31, 27.24], [0.09, 0.82, 27.24], [-1.57, 1.65, 25.31], [0.91, 2.48, 25.32], [-0.74, 3.31, 23.37], [0.09, 0.82, 23.39], [-1.57, 1.65, 21.39], [0.91, 2.48, 21.49], [-4.06, 4.97, 31.12], [-3.23, 2.48, 31.12], [-4.89, 3.31, 29.18], [-2.4, 4.14, 29.18], [-4.06, 4.97, 27.24], [-3.23, 2.48, 27.24], [-4.89, 3.31, 25.31], [-2.4, 4.14, 25.32], [-4.06, 4.97, 23.37], [-3.23, 2.48, 23.39], [-4.89, 3.31, 21.39], [-2.4, 4.14, 21.49]], "relaxed_positions_A": [[-1.66, 4.96, 7.28], [-3.31, 3.3, 8.2], [-3.32, 4.97, 10.14], [-1.66, 3.31, 11.11], [-3.32, 3.32, 12.98], [-1.66, 4.98, 13.92], [-1.66, 3.31, 15.8], [-3.32, 4.98, 16.7], [-3.32, 4.98, 19.58], [1.68, 3.35, 18.47], [-1.66, 8.28, 7.28], [-3.31, 6.62, 8.2], [-3.32, 8.28, 10.14], [-1.66, 6.63, 11.11], [-3.32, 6.64, 12.98], [-1.66, 8.29, 13.92], [-1.67, 6.64, 15.81], [-3.32, 8.3, 16.68], [-3.27, 8.24, 19.35], [-1.63, 6.6, 18.55], [-4.97, 4.96, 7.28], [-3.31, 9.94, 8.2], [0.0, 1.65, 10.14], [-4.98, 3.31, 11.11], [0.0, 0.0, 12.98], [-4.98, 4.98, 13.92], [-4.96, 3.32, 15.81], [0.01, 1.66, 16.67], [0.03, 1.74, 19.36], [1.66, 6.64, 18.67], [1.66, 4.96, 7.28], [0.01, 3.3, 8.2], [0.0, 4.97, 10.14], [-4.98, 6.63, 11.11], [0.0, 3.32, 12.98], [1.66, 4.98, 13.92], [-4.97, 6.64, 15.8], [-0.0, 4.98, 16.67], [-0.02, 4.9, 19.35], [-5.0, 3.35, 18.55], [-1.66, 1.65, 7.28], [0.01, 6.62, 8.2], [0.0, 8.28, 10.14], [1.66, 6.63, 11.11], [0.0, 6.64, 12.98], [-1.66, 1.66, 13.92], [1.66, 6.64, 15.81], [0.0, 8.28, 16.68], [-0.05, 8.35, 19.36], [-1.68, 3.28, 18.47], [1.66, 6.64, 31.03], [2.49, 4.15, 31.03], [0.84, 4.98, 29.1], [3.32, 5.81, 29.1], [1.66, 6.64, 27.16], [2.49, 4.15, 27.16], [0.83, 4.98, 25.23], [3.33, 5.81, 25.23], [1.66, 6.64, 23.27], [2.5, 4.15, 23.36], [1.15, 4.82, 21.36], [3.41, 6.12, 21.24], [-1.65, 8.3, 31.03], [-0.82, 5.81, 31.03], [-2.48, 6.64, 29.1], [0.01, 7.47, 29.1], [-1.65, 8.3, 27.16], [-0.82, 5.81, 27.16], [-2.48, 6.63, 25.23], [-0.0, 7.47, 25.22], [-1.66, 8.3, 23.24], [-0.83, 5.8, 23.34], [-2.71, 6.81, 21.36], [-0.07, 7.17, 21.26], [0.01, 3.32, 31.03], [0.84, 0.83, 31.03], [-0.82, 1.66, 29.1], [1.66, 2.49, 29.1], [0.01, 3.32, 27.16], [0.84, 0.83, 27.16], [-0.82, 1.66, 25.23], [1.66, 2.5, 25.21], [0.01, 3.33, 23.18], [0.83, 0.85, 23.34], [-1.13, 1.82, 21.38], [1.55, 2.16, 21.12], [-3.31, 4.98, 31.03], [-2.48, 2.49, 31.03], [-4.14, 3.32, 29.1], [-1.65, 4.15, 29.1], [-3.31, 4.98, 27.16], [-2.48, 2.49, 27.16], [-4.14, 3.33, 25.23], [-1.65, 4.15, 25.21], [-3.31, 4.98, 23.22], [-2.49, 2.49, 23.36], [-3.91, 3.15, 21.37], [-1.54, 4.49, 21.12]], "largest_force_eV_per_A": 0.071}, "notes_on_the_results": {"warnings": ["TaP has few states at its Fermi level, which its faces, strain or doping can therefore move, and it's calculated without spin–orbit coupling.", "The joined cell has rearranged, moving an atom of Ta in TaP by 2.0 Å, and another search could end elsewhere.", "Alone, the slab of TaP has rearranged, moving an atom of Ta by 2.0 Å, much as in the joined cell. Its bare levels are that slab's, and the work is measured against it.", "The new slab is one more start, and not a search of the face's reconstructions, and the second joined cell is one more placing. A lower joined cell would have a higher work, and could have another line-up and dipole. The comparison with measurements had each search's own bare slabs and joined cell, so it doesn't test a work that is found this way."]}, "run_times": ["structure search with the learned potential PET-MAD and D3 (98 atoms): 134 s on 16 vCPUs (AMD EPYC).", "r²SCAN+rVV10 relaxation of a slab in our DFT code, 3 runs (48 to 98 atoms): 58 to 514 s each on 16 vCPUs (AMD EPYC).", "r²SCAN+rVV10 single point of a slab in our DFT code (98 atoms): 321 s on 60 vCPUs (Intel Xeon).", "r²SCAN+rVV10 single point of a slab in our DFT code, 2 runs (48 to 50 atoms): 55 to 94 s each on 16 vCPUs (AMD EPYC).", "r²SCAN+rVV10 single point of a slab, with spin, in our DFT code, 2 runs (98 atoms): 335 to 361 s each on 60 vCPUs (AMD EPYC).", "r²SCAN+rVV10 single point of a slab in our DFT code, 2 runs (50 atoms): 108 to 148 s each on 16 vCPUs (AMD EPYC).", "r²SCAN+rVV10 single point of a slab, with spin, in our DFT code (48 atoms): 120 s on 16 vCPUs (AMD EPYC).", "r²SCAN+rVV10 relaxation of a slab in our DFT code (50 atoms): 257 s on 8 vCPUs (Intel Xeon).", "search of a film's placings with the learned potential PET-MAD and D3 (98 atoms): 72 s on 16 vCPUs (AMD EPYC).", "r²SCAN+rVV10 relaxation of a slab in our DFT code (98 atoms): 3,629 s on 16 vCPUs (Intel Xeon)."]}